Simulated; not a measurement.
{"formula": "CeWO4Cl", "space_group": "P2_1/c", "property": "relaxed structure and ground state", "method": {"name": "PBEsol", "program": "dft", "in_general": "The crystal is relaxed with density functional theory in a plane-wave PAW code, using PBEsol, a GGA functional, with spin. DFT starts from a learned potential's guess (PET-MAD or PET-OMat) where that lies near the starting structure, and from the starting structure too where the guess goes far. A few collinear magnetic orders are tried wherever a moment survives, and the relaxation keeps the starting symmetry unless such an order lowers it. All this is at 0 K, for perfectly ordered crystals, without zero-point energy, spin–orbit coupling, a Hubbard U or long-range dispersion forces.", "caveats": ["The ground state's runs didn't search the filling of the open d or f shell, so a state of lower energy, perhaps with a gap, may have been missed."]}, "notes": ["Ce's 4f electrons are in the valence. Functionals often place such levels poorly, and we haven't tested PBEsol on them."], "structure": {"cell": {"a": 19.488, "b": 5.921, "c": 7.545, "beta": 101.14}, "sites": [["Ce", "4e", 0.1058, 0.1892, 0.1767], ["Ce", "4e", 0.3942, 0.6888, 0.0702], ["W", "4e", 0.1759, 0.7487, 0.9637], ["W", "4e", 0.324, 0.2497, 0.7857], ["O", "4e", 0.1304, 0.0226, 0.4767], ["O", "4e", 0.1336, 0.0233, 0.9033], ["O", "4e", 0.1678, 0.6816, 0.7088], ["O", "4e", 0.2322, 0.2496, 0.7394], ["O", "4e", 0.2678, 0.745, 0.0089], ["O", "4e", 0.3323, 0.182, 0.5396], ["O", "4e", 0.3669, 0.5233, 0.769], ["O", "4e", 0.3686, 0.5231, 0.3452], ["Cl", "4e", 0.0094, 0.7296, 0.6329], ["Cl", "4e", 0.4906, 0.2309, 0.6232]], "relaxed_in": "PBEsol", "starting_structure": "a measured one from the Crystallography Open Database", "before_relaxation": {"space_group": "Pc", "cell": {"a": 19.606, "b": 5.895, "c": 7.801, "beta": 101.47}, "sites": [["Ce", "2a", 0, 0.0523, 0], ["Ce", "2a", 0.2076, 0.447, 0.8499], ["Ce", "2a", 0.5, 0.0542, 0.7458], ["Ce", "2a", 0.7077, 0.4475, 0.1028], ["W", "2a", 0.2817, 0.0029, 0.1087], ["W", "2a", 0.4254, 0.4984, 0.9294], ["W", "2a", 0.7819, 0.0014, 0.9141], ["W", "2a", 0.9262, 0.497, 0.7389], ["O", "2a", 0.2398, 0.276, 0.586], ["O", "2a", 0.2408, 0.2702, 0.1498], ["O", "2a", 0.2746, 0.0764, 0.8788], ["O", "2a", 0.335, 0.494, 0.9282], ["O", "2a", 0.3714, 0.008, 0.673], ["O", "2a", 0.4269, 0.4361, 0.705], ["O", "2a", 0.47, 0.243, 0.0193], ["O", "2a", 0.4741, 0.2338, 0.4542], ["O", "2a", 0.7403, 0.2711, 0.8424], ["O", "2a", 0.7413, 0.2776, 0.3952], ["O", "2a", 0.7705, 0.0649, 0.1379], ["O", "2a", 0.834, 0.487, 0.669], ["O", "2a", 0.8715, 0.028, 0.4291], ["O", "2a", 0.9343, 0.4565, 0.9679], ["O", "2a", 0.9731, 0.239, 0.2623], ["O", "2a", 0.9741, 0.2463, 0.7056], ["Cl", "2a", 0.0917, 0.4903, 0.0445], ["Cl", "2a", 0.1145, 0.0108, 0.8077], ["Cl", "2a", 0.5919, 0.4882, 0.7957], ["Cl", "2a", 0.615, 0.0153, 0.0579]]}}, "values": {"volume_Å3_per_atom": 15.25, "density_g_per_cm3": 6.58, "formation_energy_eV_per_atom": -2.589, "band_gap_eV": 0.0, "magnetic_order": "ferromagnetic", "net_spin_moment_μB_per_formula_unit": 0.88, "largest_atomic_spin_moment_μB": 0.74}, "measured": ["The calculation began from the structure of COD 7714752 (Jiao et al., Dalton Transactions, 2023, doi:10.1039/d3dt03640e)."], "notes_on_the_results": {"notes": ["Relaxed CeWO₄Cl: space group P2_1/c, 56 atoms in the primitive cell, 15.25 Å³ per atom, 6.58 g/cm³", "The crystal began in space group Pc with 56 atoms in the primitive cell, and ended within 0.03 Å of this higher symmetry.", "Neighbours: Ce1 and Ce2 have 6 O at 2.39 to 2.50 Å and 3 Cl at 2.91 to 3.09 Å [1 more Cl at 3.90 Å]. W1 and W2 have 5 O at 1.76 to 1.94 Å [WO₅ trigonal bipyramid]. O1, O2, O7 and O8 have 1 W at 1.84 to 1.85 Å and 2 Ce at 2.39 to 2.44 Å. O3 and O6 have 2 W at 1.93 to 1.94 Å (154° apart) and 1 Ce at 2.49 to 2.50 Å. O4 and O5 have 1 W at 1.76 Å and 1 Ce at 2.44 Å. Cl1 and Cl2 have 3 Ce at 2.91 to 3.09 Å. The shortest Ce–W distance is 3.48 Å, W–W 3.77 Å and Ce–Ce 3.84 Å.", "DFT ends in this structure both from the starting structure and from a learned potential's guess.", "Formation energy: −2.589 eV per atom, from fcc Ce (space group Fm-3m), bcc W (space group Im-3m), O₂ molecules and Cl₂ molecules.", "Magnetism: undecided, since a search that included doubled cells couldn't be completed, and an order in one may lie lower. The results here are for the lowest order that was found without doubling the cell, which is ferromagnetic, with a net moment of 0.88 μB per formula unit (μ₀M = 0.096 T). There too, the lowest states are too close to rank with confidence. The moments within atomic spheres, whose radii are about 0.4 of each atom's shortest bond and so grow with it, are Ce1 0.74, Ce2 0.74, W1 0.03, W2 0.03 μB.", "This is the lowest state found from 16 collinear starts. On the structure relaxed from parallel spins, rougher runs with fewer k-points give the states these energies in meV per Ce, by the share of pairs that are opposed: parallel, 0; none of Ce1–Ce1 at 3.84 Å, none of Ce2–Ce2 at 3.84 Å, all at 4.98 Å and none of Ce1–Ce2 at 6.24 Å, +1.0; none of Ce1–Ce1 at 3.84 Å, none of Ce2–Ce2 at 3.84 Å, none at 4.98 Å and all of Ce1–Ce2 at 6.24 Å, +1.5; all of Ce1–Ce1 at 3.84 Å, none of Ce2–Ce2 at 3.84 Å, none at 4.98 Å and half of Ce1–Ce2 at 6.24 Å, +2.4. With each relaxed and with the full k-points, the best other state lies 1.0 meV per Ce higher. The list leaves out further states, from +2.3 up.", "Band gap (PBEsol): none, so it is a metal. Its Fermi level lies about 0.4 eV above a gap of about 1.9 eV, with 8 electrons between them for every 56 atoms. The density of states at the Fermi level, averaged over about 0.1 eV, is 1.19 per eV per atom. Its spin polarisation is 88%, in favour of the majority spin. It isn't a half-metal: the minority spin has a gap of 2.22 eV, but the Fermi level lies 0.16 eV above it."]}, "run_times": {"this_calculation": ["The learned potential PET-MAD, first guess at the structure, which DFT may not use (56 atoms): 25 s on 4 vCPUs (AMD EPYC).", "PBEsol single point, 19 runs (56 atoms): from 28 s (24 k-points, light settings) to 62 min (24 k-points, spin-polarised, light settings) on 16 vCPUs, summing to 5.4 h.", "PBEsol single point, 7 runs (spin-polarised): from 38 min to 2.3 h (both of those: 56 atoms, 120 k-points) on 32 vCPUs, summing to 10 h.", "PBEsol relaxation, with its SCF unconverged, 5 runs (spin-polarised): from 5.1 min (56 atoms, 18 k-points) to 45 min (112 atoms, 30 k-points) on 16 vCPUs, summing to 96 min.", "PBEsol relaxation, with its SCF unconverged, 2 runs (112 atoms, 60 k-points, spin-polarised): 2.2 to 6.0 h each on 32 vCPUs (Intel Xeon).", "PBEsol relaxation, 4 runs (spin-polarised): from 3.1 h (56 atoms, 50 k-points, 15 steps) to 10 h (112 atoms, 30 k-points, 15 steps) on 32 vCPUs, summing to 20 h.", "PBEsol relaxation, 4 runs (56 atoms): from 8.2 min (50 k-points, 10 steps) to 87 min (18 k-points, spin-polarised, 8 steps) on 16 vCPUs, summing to 3.1 h.", "PBEsol single point, with its SCF unconverged, 8 runs (spin-polarised): from 4.5 min (56 atoms, 12 k-points) to 1.9 h (56 atoms, 120 k-points) on 16 vCPUs, summing to 4.7 h.", "PBEsol relaxation, out of memory (112 atoms, 60 k-points, spin-polarised): 7 s on 32 vCPUs (Intel Xeon).", "PBEsol single point with band energies, 2 runs (56 atoms, 120 k-points, spin-polarised): 29 min (bands at 5 k-points) and 29 min (bands at 116 k-points) on 32 vCPUs (AMD EPYC).", "Together these used 1499 vCPU-hours."]}}